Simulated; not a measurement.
{"formula": "Ca2InGaTe5", "space_group": "Cmc2_1", "property": "effective masses", "method": {"name": "r²SCAN+rVV10 without spin–orbit coupling or phonons, as the bare bands' conductivity masses, averaged over each edge's carriers at 300 K", "program": "The DFT code and BoltzTraP2 26.3.1", "known_error": "In our tests against HSE06 with spin–orbit coupling, r²SCAN's mean masses were 8% off for the electrons of 12 semiconductors and 13% off for the holes of nine, which were mostly too light."}, "notes": ["A carrier's mass is the harmonic mean over directions.", "The distance to the next band is the least at one k-point, among the states within 0.1 eV of the edge.", "Spin–orbit coupling on its heavy atoms can change the masses markedly.", "Coordinates of k are in the reciprocal axes of the conventional cell.", "The remaining notes are on the crystal's structure and ground state.", "Without spin–orbit coupling, a narrow gap in r²SCAN+rVV10 of a compound of Sb, Te, Hg or Tl can be too wide as well as too narrow.", "With spin–orbit coupling a gap in r²SCAN+rVV10 is usually too narrow, so it needn't be nearer the real one than the gap without."], "caution": "Some of these results are doubtful; see the notes after them.", "structure": {"cell": {"a": 4.212, "b": 20.133, "c": 13.049}, "sites": [["Ca", "4a", 0, 0.1091, 0], ["Ca", "4a", 0, 0.1161, 0.3722], ["In", "4a", 0, 0.2271, 0.6453], ["Ga", "4a", 0, 0.4344, 0.22], ["Te", "4a", 0, 0.0431, 0.6054], ["Te", "4a", 0, 0.2795, 0.9888], ["Te", "4a", 0, 0.3129, 0.2951], ["Te", "4a", 0, 0.3649, 0.6796], ["Te", "4a", 0, 0.4951, 0.3937]], "relaxed_in": "r²SCAN+rVV10", "starting_structure": "a calculated one from the Alexandria database"}, "values": {"electron_mass_mₑ": 0.73, "electron_masses_by_direction_mₑ": {"along c": 0.46, "along a": 0.87, "along b": 1.3}, "electron_density_of_states_mass_mₑ": 2.0, "effective_density_of_conduction_states_at_300_K_per_cm3": 7.1e+19, "conduction_bottom_at": "zone-boundary point k = (0.5, 0.5, 0)", "distance_to_the_next_conduction_band_eV": 0.14, "hole_mass_mₑ": 0.96, "hole_masses_by_direction_mₑ": {"along c": 0.6, "along a": 0.89, "along b": 3.1}, "hole_density_of_states_mass_mₑ": 2.5, "effective_density_of_valence_states_at_300_K_per_cm3": 9.8e+19, "valence_top_at": "Γ", "distance_to_the_next_valence_band_eV": 0.0}, "ground_state": {"method": "r²SCAN+rVV10", "program": "dft", "energy_above_hull_meV_per_atom": 68, "magnetic_order": "none"}, "notes_on_the_results": {"notes": ["HSE06 puts the valence top near k = (0.17, 1, 0), so the holes' masses may differ from these."]}, "run_times": {"this_property": ["r²SCAN+rVV10 single point with band energies, 7 runs (18 atoms, 80 k-points): from 25 s (bands at 1 k-point) to 2.9 min (bands at 320 k-points) on 16 vCPUs (AMD EPYC), summing to 12 min.", "BoltzTraP2, band interpolation and Boltzmann transport (18 atoms, 9 bands, 678 irreducible k-points): 20 s on 4 vCPUs (AMD EPYC).", "Together these used 3.1 vCPU-hours."]}}